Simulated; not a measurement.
{"formula": "Y2HfAs3", "space_group": "I4/mmm", "property": "orbital make-up of the electronic states", "method": {"name": "r²SCAN, with Löwdin's projections of the states", "program": "our DFT code", "known_error": "In our tests on 61 crystals, our DFT code and VASP agreed within 0.05 eV on a centre and 1 point on a share nine times in ten, but another choice of orbitals often changes a share by 10 to 60% of itself, and typically moves a centre by 0.1 eV, or by 0.3 for an early metal's d and 0.7 for a metal's p."}, "notes": ["Our DFT code projects the states on free atoms' orbitals, made orthogonal by Löwdin's method, and our own script averages over energy, so counts and shares are approximate.", "A shell's centre is the mean energy of the middle 80% of its filled states, over all its element's atoms, and its marks are the means around their 10% and 90% points. Its count includes its share of the bonds, so a formally empty shell has one too.", "Energies are from the Fermi level, and states are counted down to −17 eV. A shell may have gaps between its marks, so its centre is a mean and needn't be a level. Weight in a distant band can pull a mark far out, and the centre too.", "Densities of states are of both spins, and are converged to about 5%, except beside narrow peaks and in dips. Those at the Fermi level are averaged over about 0.1 eV, so beside a steep edge they take in its tail.", "The rest of the states lies in shells that aren't named, such as most elements' outer s, or in no orbital, as between the atoms. Most metals' empty p shells aren't projected on, so their neighbours' counts and shares take in part of that weight.", "The d shell of Y is wide enough to take in part of the neighbours' states, so its weight in the filled states and at the Fermi level can be too high.", "These states are calculated without spin–orbit coupling, which would split Hf 5d."], "structure": {"cell": {"a": 4.013, "c": 16.936}, "sites": [["Y", "4e", 0, 0, 0.3328], ["Hf", "2a", 0, 0, 0], ["As", "2b", 0, 0, 0.5], ["As", "4e", 0, 0, 0.1607]], "relaxed_in": "r²SCAN", "starting_structure": "a calculated one from the Alexandria database"}, "values": {"filled_shells": {"Y 4d": {"electrons_per_atom": 2.1, "centre_eV": null, "lower_mark_eV": null, "upper_mark_eV": -1.3}, "Hf 5d": {"electrons_per_atom": 2.8, "centre_eV": null, "lower_mark_eV": null, "upper_mark_eV": -0.8}, "As 4s": {"electrons_per_atom": 1.5, "centre_eV": -11.41, "lower_mark_eV": -12.1, "upper_mark_eV": -10.4}, "As 4p": {"electrons_per_atom": 3.9, "centre_eV": -3.37, "lower_mark_eV": -5.0, "upper_mark_eV": -2.0}}, "states_at_the_fermi_level_per_eV_per_atom": 0.26, "mean_states_per_eV_per_atom_in_ranges_from_the_fermi_level": {"−1.5 to 0 eV": 0.15, "−0.3 to 0 eV": 0.23, "0 to 0.3 eV": 0.28, "0 to 1.5 eV": 0.53}, "shares_at_the_fermi_level_percent": {"Hf 5d": 40, "Y 4d": 38, "As 4p": 17, "As 4s": 1, "the rest": 5}, "states_at_the_fermi_level_per_eV_per_atom_of_its_element": {"Y 4d": 0.29, "Hf 5d": 0.61, "As 4s": 0.004, "As 4p": 0.086}}, "ground_state": {"method": "r²SCAN", "program": "our DFT code", "energy_above_hull_meV_per_atom": 51, "magnetic_order": "none"}, "notes_on_the_results": {"notes": ["Part of Y 4d lies far down, among the s bands, which pull its lower mark down to −9.9 eV, and can pull its centre too, which comes out at −3.63 eV, so neither is given as a value.", "Part of Hf 5d lies far down, among the s bands, which pull its lower mark down to −8.6 eV, and can pull its centre too, which comes out at −3.43 eV, so neither is given as a value.", "Within 1.5 eV of the Fermi level the density of states, per eV and atom and averaged over about 0.1 eV, is highest (0.91) at the upper end of that range. Within 1.5 eV of the Fermi level it is lowest (0.10) at −1.00 eV."]}, "run_times": {"this_property": ["Our DFT code, r²SCAN single point with density of states (6 atoms, 9×9×9 k-mesh, 17×17×17 k-mesh for the density of states): 23 s on 16 vCPUs (Intel Xeon)."]}}